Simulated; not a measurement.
{"formula": "SnSe3", "space_group": "P2_1/m", "property": "lattice thermal conductivity", "of": {"temperature_K": 600}, "method": {"name": "the phonons' Boltzmann equation with three-phonon, four-phonon and isotope scattering but none by electrons, and wave-like tunnelling between branches, on forces from r²SCAN+rVV10", "program": "The DFT code, phono3py 4.13 and FourPhonon 1.3, with our own scripts for the force constants", "known_error": "In our tests near 300 K, some in PBEsol, crystals that were too anharmonic for this method or had imaginary modes came out at 0.3 to 4 times the measured value."}, "notes": ["An element's sites are numbered in the order in which the structure lists them.", "The supercells' electrons are smeared by 0.2 eV, which weakens any anomaly that comes from the Fermi surface.", "Wavevectors q are in the reciprocal axes of the conventional cell.", "The values leave out spin–orbit coupling."], "caution": "Some of these results are doubtful; see the notes after them.", "values": {"conductivity_W_per_m_K": null}, "structure": {"cell": {"a": 5.82, "b": 4.111, "c": 9.553, "beta": 107.5}, "sites": [["Sn", "2e", 0.2105, 0.25, 0.402], ["Se", "2e", 0.689, 0.25, 0.3891], ["Se", "2e", 0.7128, 0.25, 0.95], ["Se", "2e", 0.9953, 0.25, 0.8378]], "relaxed_in": "r²SCAN+rVV10", "starting_structure": "a calculated one from the Alexandria database"}, "ground_state": {"method": "r²SCAN+rVV10", "program": "dft", "energy_above_hull_meV_per_atom": 153, "magnetic_order": "none"}, "notes_on_the_results": {"notes": ["The conductivity isn't settled, since at 600 K the calculated widths of its phonons are on average 10.5% of their frequencies, and we trust this perturbation theory only up to 8%. Without four-phonon scattering, whose calculated rates are unsure once they are so high, the mean width would be 6.4%. The fitted force constants give no imaginary phonon.", "Much of the heat would pass by tunnelling between modes, which this method overestimates in a crystal of weakly bound layers, chains or molecules. The solution itself came to 0.54 W/(m K), as a mean over directions. That and the figures below may be far off, and count as no values. In our tests, crystals that were too anharmonic mostly came out at 0.4 to 0.9 times their measured conductivities, but CuI at 4 times. The force constants were fitted to the forces in 178 randomly displaced supercells, without the long-range forces of Born charges, which need a gap.", "By direction, the solution came to 0.57 W/(m K) along a, 0.61 along b and 0.43 along c. The lowest isn't settled, since much of it is tunnelling between modes, which this method overestimates across weakly bound layers or chains.", "In r²SCAN+rVV10 the crystal has no gap, or one of under 0.1 eV. Heat that electrons carry, which is most of a good metal's, is left out, and so is their scattering of phonons. In our test, InAs, InSb and black phosphorus, whose calculated gaps are under 0.1 eV, came within 13% of their measured conductivities. Cu, TiC and θ-TaN came within 15% of the lattice's part in published calculations that have that scattering, but W was 4 times as high. Al was about 2 to 3.5 times as high as published even without it. TiN, HfN, TaC and NbC, which were checked for their high values, were 4 to 9 times as high as published lattice parts.", "The heat capacity is 1.51 MJ/(m³ K). In displacements as large as classical thermal motion's, the cubic forces are 30% of the harmonic ones. The strongest bonds set that figure, which says little of a loosely held atom. Over all the modes, most of which carry little heat, the phonons' widths are on average 10.5% of their frequencies, and would be 6.4% without four-phonon scattering. Four-phonon collisions make 20% of the scattering of those that carry the heat.", "Half of the heat is carried by phonons below 32 cm⁻¹, and nine tenths below 103, in a spectrum that reaches 340 and whose widest gap runs from 172 to 327. Half is carried by free paths of over 4.1 nm, in modes that hold 1.9% of the heat capacity. Half is carried by phonons that are faster than 1.5 km/s, and half by those that live longer than 2.7 ps. These medians follow whichever modes still carry the heat, so more scattering can raise them.", "By frequency, in steps of 20 cm⁻¹ from zero, the shares of the heat are 26, 37, 12, 9, 5, 4 and 5%, with 2% above 140. By branch, counted from the lowest at each wavevector, the first 6 carry 27, 23, 15, 3, 4 and 3%, and the other 18 together 26%.", "These are the 8 modes with the largest shares of the heat on this mesh of 1,309 wavevectors, each with its number of equivalent wavevectors, its frequency, speed and lifetime, and their joint share: branch 1 at q = (1/11, 0, 0), ×2, 7 cm⁻¹, 2.0 km/s, 26 ps, 1.7%; branch 1 at q = (1/11, 1/17, 0), ×4, 11 cm⁻¹, 2.0 km/s, 13 ps, 1.4%; branch 3 at q = (0, 0, 1/7), ×2, 14 cm⁻¹, 2.6 km/s, 14 ps, 1.4%; branch 2 at q = (0, 1/17, 1/7), ×4, 11 cm⁻¹, 1.5 km/s, 22 ps, 1.3%; branch 1 at q = (1/11, 0, −1/7), ×2, 9 cm⁻¹, 2.1 km/s, 18 ps, 1.2%; branch 3 at q = (0, 1/17, 0), ×2, 14 cm⁻¹, 2.9 km/s, 10 ps, 1.2%; branch 2 at q = (1/11, 0, −1/7), ×2, 11 cm⁻¹, 1.7 km/s, 24 ps, 1.1%; branch 3 at q = (0, 1/17, 1/7), ×4, 23 cm⁻¹, 3.1 km/s, 4.6 ps, 1.1%. The modes nearest Γ also stand for the longer waves that the mesh misses, so their shares, and those of the lowest frequencies, depend on the mesh. The four-phonon rates are sampled at random, so the lifetime and share of a mode that is scattered mostly that way can be far off.", "It would be 21% higher without four-phonon scattering, the same with one isotope of each element, and 1% lower by relaxation times, which treat every collision as resisting the flow. Tunnelling between modes gives 33% of it, or 0.18 W/(m K), which is left out of the shares of the heat above. Our own correction for the longest sound waves, which phono3py's mesh samples poorly, gives 6% of the conductivity. In grains of 100 nm, whose walls scatter every phonon, it is 0.51 W/(m K), or 94% as much. That includes 0.18 W/(m K) of tunnelling, which was calculated again with the walls' scattering added to the modes' widths. Of the heat in those grains, tunnelling aside, half is carried below 33 cm⁻¹ and nine tenths below 108, and the lowest three branches carry 62%. Tunnelling isn't calculated again for the mean values without four-phonon scattering and with one isotope of each element, but is held at 0.18 W/(m K).", "By the fitted force constants, the lowest optical mode at Γ is 38 cm⁻¹, moving the atoms mostly along b, with 80% of its kinetic energy on Se (69% on Se2 and 11% on Se1) and 20% on Sn; and the lowest mode of the waves that double the cell, at q = (0, 0, 1/2), is 16 cm⁻¹, moving the atoms mostly along a, with 55% of its kinetic energy on Sn and 45% on Se (27% on Se1 and 10% on Se2). Under 40 cm⁻¹ the fit can be off by tens of cm⁻¹, and can hide a weak instability. A mode can be low because its atoms are heavy, so these shares needn't show which atom is held most loosely.", "At 600 K its phonons are strongly damped. Heat then also shifts their frequencies, which is left out, and can change the value by a third or more.", "A separate calculation of its harmonic spectrum, by frozen waves, found no imaginary mode at its own wavevectors."]}, "run_times": {"this_property": ["Drawing of randomly displaced supercells: 2 s on 4 vCPUs (AMD EPYC).", "r²SCAN+rVV10 single point, 182 runs: from 18 s (24 atoms, 30 k-points) to 3.6 min (40 atoms, 48 k-points) on 16 vCPUs, summing to 1.7 h.", "phono3py and FourPhonon, phonon Boltzmann transport with three-phonon scattering and randomly sampled four-phonon processes, after a fit of force constants to given forces (8 atoms, 1,309 three-phonon q-points): 4.6 min on 16 vCPUs (AMD EPYC).", "Together these used 29 vCPU-hours."]}}